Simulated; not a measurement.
{"formula": "Ti2FeIr2AgAl2", "space_group": "P-4m2", "property": "orbital make-up of the electronic states", "method": {"name": "r²SCAN, with Löwdin's projections of the states", "program": "our DFT code", "known_error": "In our tests on 61 crystals, our DFT code and VASP agreed within 0.05 eV on a centre and 1 point on a share nine times in ten, but another choice of orbitals often changes a share by 10 to 60% of itself, and typically moves a centre by 0.1 eV, or by 0.3 for an early metal's d and 0.7 for a metal's p."}, "notes": ["Our DFT code projects the states on free atoms' orbitals, made orthogonal by Löwdin's method, and our own script averages over energy, so counts and shares are approximate.", "A shell's centre is the mean energy of the middle 80% of its filled states, over all its element's atoms, and its marks are the means around their 10% and 90% points. Its count includes its share of the bonds, so a formally empty shell has one too.", "Energies are from the Fermi level, and states are counted down to −12 eV, or −17 for Ti 3d and Al 3p. A shell may have gaps between its marks, so its centre is a mean and needn't be a level. Weight in a distant band can pull a mark far out, and the centre too.", "Densities of states are of both spins, and are converged to about 5%, except beside narrow peaks and in dips. Those at the Fermi level are averaged over about 0.1 eV, so beside a steep edge they take in its tail.", "The rest of the states lies in shells that aren't named, such as most elements' outer s, or in no orbital, as between the atoms. Most metals' empty p shells aren't projected on, so their neighbours' counts and shares take in part of that weight.", "These states are calculated without spin–orbit coupling, which would split Ir 5d.", "The remaining notes are on the crystal's structure and ground state.", "r²SCAN puts the magnetic metals Cr, Fe and Co too low in energy beside many of their compounds, so one that has been made can seem unstable, most of all where that element is among its competing phases.", "r²SCAN can give a metal moments that are too large, or that the real one lacks, and can choose the wrong order."], "values": {"filled_shells": {"Ti 3d": {"electrons_per_atom": 2.9, "centre_eV": -2.54, "lower_mark_eV": -5.7, "upper_mark_eV": -0.6}, "Fe 3d": {"electrons_per_atom": 6.9, "centre_eV": -1.97, "lower_mark_eV": -4.0, "upper_mark_eV": -0.6}, "Ir 5d": {"electrons_per_atom": 8.1, "centre_eV": -3.44, "lower_mark_eV": -5.4, "upper_mark_eV": -1.7}, "Ag 4d": {"electrons_per_atom": 9.7, "centre_eV": -6.1, "lower_mark_eV": -7.0, "upper_mark_eV": -4.0}, "Al 3p": {"electrons_per_atom": 2.5, "centre_eV": -3.88, "lower_mark_eV": -6.9, "upper_mark_eV": -0.9}}, "states_at_the_fermi_level_per_eV_per_atom": 0.44, "mean_states_per_eV_per_atom_in_ranges_from_the_fermi_level": {"−1.5 to 0 eV": 0.65, "−0.3 to 0 eV": 0.42, "0 to 0.3 eV": 0.53, "0 to 1.5 eV": 0.55}, "shares_at_the_fermi_level_percent": {"Ti 3d": 31, "Ir 5d": 20, "Fe 3d": 20, "Al 3p": 16, "Ag 4d": 3, "the rest": 10}, "states_at_the_fermi_level_per_eV_per_atom_of_its_element": {"Ti 3d": 0.54, "Fe 3d": 0.69, "Ir 5d": 0.35, "Ag 4d": 0.12, "Al 3p": 0.29}}, "structure": {"cell": {"a": 4.297, "c": 6.218}, "sites": [["Ti", "2g", 0, 0.5, 0.2344], ["Fe", "1a", 0, 0, 0], ["Ir", "1b", 0.5, 0.5, 0], ["Ir", "1d", 0, 0, 0.5], ["Ag", "1c", 0.5, 0.5, 0.5], ["Al", "2g", 0, 0.5, 0.7588]], "relaxed_in": "r²SCAN", "starting_structure": "a calculated one from the Open Quantum Materials Database"}, "ground_state": {"method": "r²SCAN", "program": "our DFT code", "energy_above_hull_meV_per_atom": 90, "magnetic_order": "antiferromagnetic"}, "notes_on_the_results": {"notes": ["Within 1.5 eV of the Fermi level the density of states, per eV and atom and averaged over about 0.1 eV, is highest (1.08) at the upper end of that range. Within 1.5 eV of the Fermi level it is lowest (0.20) at +0.85 eV."]}, "run_times": {"this_property": ["Our DFT code, r²SCAN single point with density of states, 2 runs (16 atoms, 11×11×11 k-mesh for the density of states, spin-polarised): 3.5 min (6×6×6 k-mesh) and 7.6 min (9×9×9 k-mesh) on 16 vCPUs (Intel Xeon)."]}}